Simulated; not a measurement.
{"material": "amorphous Si₅₈La₃₀Ca₁₂ oxide", "nominal_atomic_percent": {"Ca": 4.4, "La": 10.99, "O": 63.37, "Si": 21.25}, "how_its_cells_were_made": "The learned potential PET-MAD-S 1.6 cooled 6 melts of about 100 atoms (starting temperature 3800 to 4000 K) at 84 to 88 K/ps, with its pressure corrected to DFT's, to 45% of their starting temperature, and then to 300 K in a few ps. VASP, in r²SCAN+rVV10 without spin, then relaxed each glass's atoms and volume at 0 K. Springs kept the hot anions from pairing. So fast a quench leaves more disorder than a real glass has, and the composition may really crystallise or unmix.", "cell": "Number 6 of 6. One cell's values scatter about the glass's.", "atoms_in_the_cell": {"Ca": 5, "La": 10, "O": 62, "Si": 21}, "structure": {"method": "A learned potential's quench, last relaxed in r²SCAN+rVV10 by our DFT code.", "cubic_cell_side_angstrom": 11.156, "positions_angstrom": {"Ca": [[1.08, 5.78, 10.57], [2.17, 6.55, 6.84], [1.3, 2.79, 1.42], [5.81, 1.2, 1.69], [2.31, 5.0, 3.57]], "La": [[3.87, 3.11, 7.45], [10.09, 9.68, 5.17], [4.39, 9.15, 10.55], [9.93, 0.83, 7.96], [4.37, 4.66, 0.77], [5.07, 9.98, 7.06], [0.73, 1.86, 5.04], [7.34, 9.03, 2.41], [8.6, 8.77, 9.87], [7.88, 4.6, 8.3]], "O": [[2.13, 1.23, 10.58], [5.24, 1.22, 8.03], [10.69, 6.27, 2.12], [11.14, 3.8, 11.04], [10.6, 7.34, 9.36], [5.69, 5.64, 9.85], [0.66, 10.77, 9.23], [4.77, 0.65, 10.56], [9.76, 9.18, 7.64], [2.5, 10.38, 2.57], [7.61, 11.09, 0.99], [9.38, 1.89, 0.39], [6.56, 3.22, 1.48], [3.07, 1.31, 5.79], [8.46, 4.18, 10.95], [9.63, 1.03, 5.48], [9.86, 5.67, 4.5], [7.26, 2.1, 4.78], [0.74, 10.85, 6.65], [0.51, 0.0, 0.94], [3.5, 8.48, 6.34], [9.26, 8.27, 0.94], [7.88, 10.62, 4.32], [6.28, 3.6, 6.82], [1.67, 4.26, 5.97], [0.61, 2.42, 7.41], [5.03, 10.06, 1.72], [4.56, 5.41, 2.96], [9.49, 2.9, 9.05], [4.35, 9.07, 4.01], [10.84, 7.05, 6.54], [8.01, 6.51, 9.71], [0.14, 3.85, 3.23], [2.51, 2.44, 3.52], [6.89, 5.69, 0.97], [9.51, 8.31, 3.48], [6.26, 10.25, 9.2], [0.2, 10.93, 3.58], [3.8, 2.29, 1.12], [6.7, 7.1, 3.24], [7.17, 1.51, 10.04], [1.22, 8.56, 7.85], [2.43, 7.03, 4.5], [8.34, 6.16, 6.72], [3.98, 5.49, 7.81], [2.24, 4.81, 1.26], [7.63, 0.26, 6.83], [6.66, 4.72, 4.43], [4.5, 0.55, 3.63], [3.11, 10.43, 8.24], [10.25, 4.46, 6.8], [5.05, 7.9, 8.58], [5.0, 6.76, 5.13], [1.17, 5.0, 8.42], [9.18, 11.01, 9.97], [3.86, 3.09, 9.79], [8.81, 4.41, 2.4], [6.47, 8.02, 0.04], [4.79, 2.94, 4.79], [2.26, 9.64, 10.98], [0.52, 8.71, 2.05], [3.39, 6.69, 10.22]], "Si": [[1.56, 10.19, 7.9], [5.76, 6.0, 3.89], [6.33, 3.36, 5.22], [4.45, 6.45, 9.0], [8.0, 0.73, 5.34], [0.65, 4.04, 7.27], [8.34, 0.76, 11.0], [3.76, 7.81, 4.92], [5.95, 0.68, 9.35], [0.9, 10.27, 2.29], [10.84, 7.99, 7.94], [6.8, 6.51, 10.74], [7.71, 4.29, 1.25], [10.28, 7.86, 2.12], [9.76, 5.86, 6.08], [3.63, 1.83, 10.75], [9.74, 3.2, 10.62], [10.18, 4.99, 3.05], [3.7, 1.79, 4.39], [1.39, 10.92, 10.71], [4.03, 10.25, 2.96]]}}, "density": {"method": "The volume that VASP's r²SCAN+rVV10 gave after the learned potential's quench.", "known_error": "It was 4% from the measured density (root mean square) in 45 oxide glasses and dense films.", "g_per_cm3": 3.79}, "thermal_conductivity": {"method": "Calculated by the harmonic theory of Allen and Feldman, in r²SCAN+rVV10 without spin, by our plane-wave PAW DFT code. That relaxed the cell's atoms again at its volume, to 0.003 eV/Å, and found its force constants by perturbation theory, at 500 eV and Γ. They were interpolated to 4×4×4 wavevectors, with the long-ranged forces of the Born charges. A mode's diffusivity sums its couplings to the others by the heat flux, and we gave that sum's delta function a Gaussian's standard deviation of 1.3 meV, which is four spacings of the lower half of the modes. The modes have Bose–Einstein statistics, and the structure is frozen at every temperature. Anharmonicity, the long free paths of sound waves, any electrons' heat and a film's interfaces are left out.", "known_error": "It usually reads low, and it failed its check on films. For about 55 bulk oxide glasses at room temperature, it gave a median 0.8 of the measured value, and 0.65 to 1.1 for eight in ten. About a quarter of those were measured as diffusivities, which we multiplied by our own heat capacities. For 19 oxide and nitride films the median was 0.8 too, but that range was 0.5 to 1.6, and it predicted the changes between one laboratory's films no better than assuming none. In–Zn and In–Ga–Zn oxides read 0.45 to 0.75, and no oxide of Hf or Zr could be checked. Other temperatures are nearly unchecked, and the cold values can be much lower still, as Si₃N₄'s was at 100 K.", "at_300_k_w_per_m_k": 0.616, "along_x_y_and_z_at_300_k_w_per_m_k": [0.575, 0.66, 0.615], "by_temperature_w_per_m_k": {"100 K": 0.341, "150 K": 0.451, "200 K": 0.525, "250 K": 0.577, "300 K": 0.616, "400 K": 0.67, "500 K": 0.703, "600 K": 0.724}}, "dielectric_response": {"method": "Perturbation theory in r²SCAN+rVV10 by our DFT code, on a shifted 2×2×2 mesh, with the ions' part from the harmonic modes at Γ. One soft mode can dominate that part in a cell.", "known_error": "These weren't themselves checked against measurements. In 356 oxide cells both constants were a median 2% above those of a method in VASP, whose static constant erred by about 25% against measured oxides. That one was 1.6 to 1.8 times too high for five of nine films with much La or Zr, and only 0.4 to 0.6 of the four highest measured constants, those of Nb₂O₅, SrTa₂O₆, LaLuO₃ and a bismuth borate.", "electronic_dielectric_constant": 2.92, "static_dielectric_constant": 10.1, "mean_born_charges_e": {"Ca": 2.41, "La": 3.9, "O": -1.9, "Si": 3.17}}, "run_times": ["r²SCAN+rVV10 relaxation, perturbation theory with a field and Allen–Feldman sums in our DFT code (98 atoms): 487 s on 16 vCPUs (AMD EPYC)."]}